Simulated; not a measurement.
{"material": "amorphous Si₆₈Y₁₈P₁₄ oxide", "family": "silicate glasses and oxynitrides", "design": {"base": "Si", "second": "P", "second_percent": 14, "third": "Y", "third_percent": 18, "fourth": null, "fourth_percent": 0, "nitrogen": 0}, "nominal_atomic_percent": {"O": 66.44, "P": 4.7, "Si": 22.82, "Y": 6.04}, "method": "One cell of this glass, which learned potentials quenched from the melt and DFT then relaxed. One cell's values scatter about the glass's. Springs kept the hot anions from pairing. So fast a quench leaves more disorder than a real glass has, and the composition may really crystallise or unmix. VASP then calculated the cells in r²SCAN+rVV10 at one k-point, without spin. A cell counts as relaxed if no force is over 0.15 eV/Å. A learned potential proposes how the ions follow a strain or a field, and directions in which it slides are pinned. That can leave one cell's modulus a fifth too high. The moduli are Voigt's averages, an upper bound. Neighbours are counted within 1.32 times the cation's usual distance to its three nearest anions, and their means are over the cations. The mean bond length averages each kind of bond's median. The formation energy is from the elements' crystals and molecules, whose runs had their own cutoff and k-meshes, with no correction. The electrons' responses are plain r²SCAN's. The spectrum is of independent electrons on a finer mesh, with the empty bands raised by HSE06's shift. Tauc's line is fitted where α is 30,000 to 200,000 per cm, and no gap is given where it ends well below the cells' lowest transitions. The index is at 633 nm, from ε∞ in a finite field, with that spectrum's dispersion.", "check_against_measurements": {"summary": "Against measurements on dense films and bulk glasses of oxides and oxynitrides, this method's mean error, and its root-mean-square error in a change, were: density 1% low and 5% (45 cases); Young's modulus 18% low and 21% (29 cases); index 1% high and 3% (34 cases); dielectric constant κ 3% low and 37% (76 cases); Tauc gap 13% low and 23% (31 cases, and 1 with no value). Over amorphous materials of all sorts, they were 1% high and 2% for 50 bond lengths, and 1% high and 13% for 53 coordination numbers. No formation energy or thermal conductivity was compared.", "properties": {"density": {"bar": "met", "least_change_taken_as_resolved": "12%"}, "Young's modulus": {"bar": "missed, with an error in a change of 21% (23% among films), against a bar of 11% and 64% for predicting no change", "least_change_taken_as_resolved": "26%"}, "refractive index": {"bar": "missed, with an error in a change of 4.1% among films, against a bar of 3.5% and 19% for predicting no change", "least_change_taken_as_resolved": "7%"}, "dielectric constant κ": {"bar": "missed, with an error in a change of 37% (45% among films), against a bar of 15% and 90% for predicting no change", "least_change_taken_as_resolved": "57%"}, "Tauc gap": {"bar": "missed, with an error in a change of 23%, against a bar of 9% and 39% for predicting no change", "least_change_taken_as_resolved": "26%"}, "mean bond length": {"bar": "missed, with an error in a change of 2.7% among films, against a bar of 2% and 22% for predicting no change", "least_change_taken_as_resolved": "4%"}, "mean coordination number": {"bar": "missed, with an error in a change of 13% (15% among films), against a bar of 10% and 69% for predicting no change", "least_change_taken_as_resolved": "17%"}}}, "atoms_in_the_cell": {"O": 66, "P": 5, "Si": 23, "Y": 5}, "density_g_per_cm3": 2.661, "youngs_modulus_gpa": 65.973, "mean_coordination": 4.303, "mean_bond_length_angstrom": 1.743, "formation_energy_ev_per_atom": -2.998, "static_dielectric_constant": 5.237, "refractive_index": 1.537, "tauc_gap_ev": 7.039, "bulk_modulus_gpa": 45.792, "shear_modulus_gpa": 26.182, "electronic_dielectric_constant": 2.332, "hse06_gap_between_levels_at_gamma_ev": 6.126, "failures": [], "structure_from_the_learned_potential": {"cubic_cell_side_angstrom": 11.259, "positions_angstrom": {"O": [[5.544, 9.936, 5.602], [10.249, 11.005, 5.506], [7.497, 8.247, 11.21], [4.35, 7.826, 6.469], [1.454, 8.815, 10.683], [10.103, 4.063, 1.785], [9.96, 4.78, 10.539], [8.667, 3.016, 6.129], [5.15, 5.985, 2.635], [6.447, 3.633, 2.758], [5.582, 1.294, 6.184], [1.084, 4.262, 2.973], [7.366, 10.767, 1.225], [7.825, 4.195, 0.53], [7.287, 8.761, 3.05], [6.631, 1.871, 0.855], [3.663, 8.631, 0.729], [4.281, 8.51, 4.041], [1.908, 4.022, 7.136], [4.319, 3.555, 7.236], [10.793, 7.462, 6.083], [6.084, 2.748, 8.75], [10.442, 1.049, 10.926], [9.565, 2.546, 9.111], [1.122, 9.292, 7.093], [8.605, 9.118, 5.26], [2.234, 10.757, 0.742], [6.436, 10.676, 7.95], [8.095, 0.806, 10.195], [1.433, 3.599, 11.243], [3.615, 2.243, 9.238], [4.434, 4.602, 9.448], [5.529, 6.545, 10.81], [9.346, 9.076, 1.616], [8.218, 4.68, 8.59], [7.264, 7.15, 8.904], [5.351, 4.484, 4.91], [5.426, 8.884, 9.573], [6.151, 5.405, 7.208], [8.734, 10.896, 3.498], [3.777, 3.741, 2.884], [9.857, 0.149, 8.609], [5.254, 3.999, 0.473], [1.499, 0.655, 9.214], [7.792, 0.1, 5.784], [8.844, 6.781, 4.309], [2.341, 1.322, 6.967], [5.691, 0.028, 10.474], [0.07, 2.405, 6.301], [6.4, 7.63, 5.161], [10.269, 2.806, 3.989], [10.876, 4.695, 8.161], [0.716, 6.35, 11.259], [10.101, 8.122, 10.661], [1.578, 8.553, 1.96], [1.66, 6.454, 7.045], [9.048, 6.435, 1.141], [3.925, 10.954, 8.547], [10.412, 4.909, 5.485], [2.82, 5.627, 4.381], [0.452, 1.842, 2.088], [2.315, 2.947, 4.856], [3.182, 5.626, 0.334], [0.23, 7.44, 8.756], [1.959, 5.325, 9.334], [8.575, 6.442, 6.798]], "P": [[8.904, 10.621, 5.027], [2.257, 9.241, 0.773], [9.544, 1.105, 9.737], [5.06, 8.484, 5.319], [4.688, 3.267, 8.683]], "Si": [[0.663, 7.788, 7.211], [4.633, 5.236, 10.959], [5.18, 4.533, 3.298], [1.734, 5.109, 10.933], [6.262, 11.17, 6.418], [5.358, 10.435, 9.143], [7.486, 5.948, 7.867], [1.154, 5.173, 7.978], [6.947, 0.542, 0.063], [9.7, 6.348, 5.663], [11.137, 3.185, 2.667], [9.263, 4.885, 0.734], [8.988, 7.923, 0.523], [9.647, 4.178, 9.098], [2.899, 0.942, 8.517], [8.163, 9.91, 2.296], [7.775, 7.985, 4.379], [1.69, 2.681, 6.286], [6.399, 7.722, 10.134], [0.351, 7.668, 10.364], [2.481, 4.161, 3.759], [6.581, 3.428, 1.172], [10.085, 3.285, 5.498]], "Y": [[0.288, 11.23, 7.307], [6.523, 3.231, 6.398], [4.005, 5.607, 6.296], [3.41, 7.245, 2.483], [1.267, 1.411, 0.218]]}}, "structure_relaxed_by_dft": {"cubic_cell_side_angstrom": 11.282, "positions_angstrom": {"O": [[5.548, 9.951, 5.611], [10.243, 11.022, 5.545], [7.519, 8.257, 11.226], [4.359, 7.843, 6.466], [1.471, 8.813, 10.704], [10.133, 4.084, 1.791], [9.972, 4.801, 10.563], [8.681, 3.013, 6.14], [5.163, 6.001, 2.647], [6.454, 3.642, 2.76], [5.584, 1.302, 6.198], [1.088, 4.275, 2.985], [7.402, 10.801, 1.223], [7.846, 4.207, 0.544], [7.315, 8.78, 3.049], [6.641, 1.882, 0.844], [3.664, 8.655, 0.741], [4.291, 8.528, 4.043], [1.906, 4.02, 7.164], [4.329, 3.565, 7.251], [10.817, 7.465, 6.105], [6.094, 2.762, 8.767], [10.474, 1.066, 10.938], [9.588, 2.564, 9.142], [1.117, 9.311, 7.115], [8.605, 9.136, 5.273], [2.21, 10.758, 0.749], [6.437, 10.697, 7.957], [8.129, 0.818, 10.222], [1.44, 3.601, 11.271], [3.629, 2.247, 9.242], [4.438, 4.6, 9.469], [5.54, 6.558, 10.819], [9.369, 9.098, 1.612], [8.238, 4.695, 8.604], [7.273, 7.166, 8.917], [5.36, 4.489, 4.923], [5.44, 8.904, 9.593], [6.164, 5.415, 7.226], [8.753, 10.908, 3.517], [3.784, 3.758, 2.896], [9.888, 0.177, 8.622], [5.27, 4.018, 0.475], [1.501, 0.662, 9.233], [7.786, 0.093, 5.781], [8.86, 6.793, 4.32], [2.345, 1.33, 6.985], [5.718, 0.028, 10.49], [0.066, 2.411, 6.316], [6.405, 7.652, 5.158], [10.299, 2.819, 3.998], [10.898, 4.707, 8.181], [0.72, 6.351, 11.28], [10.13, 8.131, 10.684], [1.571, 8.548, 1.952], [1.665, 6.463, 7.063], [9.074, 6.455, 1.149], [3.931, 10.977, 8.576], [10.424, 4.914, 5.508], [2.833, 5.638, 4.402], [0.457, 1.855, 2.089], [2.314, 2.96, 4.869], [3.192, 5.632, 0.331], [0.241, 7.443, 8.777], [1.962, 5.323, 9.354], [8.586, 6.459, 6.805]], "P": [[8.906, 10.638, 5.046], [2.25, 9.246, 0.775], [9.571, 1.123, 9.755], [5.07, 8.505, 5.32], [4.697, 3.275, 8.693]], "Si": [[0.667, 7.799, 7.229], [4.645, 5.248, 10.975], [5.194, 4.544, 3.309], [1.742, 5.112, 10.955], [6.259, 11.193, 6.423], [5.37, 10.457, 9.161], [7.503, 5.962, 7.881], [1.156, 5.181, 7.997], [6.972, 0.551, 0.059], [9.719, 6.359, 5.675], [11.163, 3.199, 2.672], [9.285, 4.902, 0.742], [9.011, 7.94, 0.522], [9.667, 4.195, 9.119], [2.905, 0.943, 8.534], [8.189, 9.937, 2.297], [7.789, 7.998, 4.383], [1.69, 2.687, 6.3], [6.415, 7.741, 10.151], [0.358, 7.672, 10.385], [2.484, 4.175, 3.773], [6.597, 3.438, 1.171], [10.102, 3.287, 5.511]], "Y": [[0.288, 11.252, 7.314], [6.541, 3.236, 6.405], [4.03, 5.625, 6.32], [3.422, 7.261, 2.494], [1.272, 1.403, 0.228]]}}, "run_times": ["melt and quench on the learned potential PET-MAD-S 1.6 (with VASP's single points, to correct its pressure), 6 runs (98 to 104 atoms): 5,032 to 8,193 s each on 4 vCPUs (AMD EPYC).", "r²SCAN+rVV10 relaxation in VASP, 6 runs (98 to 104 atoms): 271 to 1,129 s each on 16 vCPUs (AMD EPYC, Intel Xeon).", "r²SCAN response to a field in VASP, 4 runs (98 to 104 atoms): 1,526 to 1,759 s each on 16 vCPUs (AMD EPYC).", "r²SCAN response to a field in VASP (again, by damped steps, as the Born charges had missed their sum rule) (98 atoms): 3,265 s on 16 vCPUs (AMD EPYC).", "r²SCAN+rVV10 force constants in VASP, 4 runs (98 to 104 atoms): 589 to 702 s each on 16 vCPUs (AMD EPYC).", "r²SCAN+rVV10 elastic constants in VASP, 6 runs (98 to 104 atoms): 838 to 2,369 s each on 16 vCPUs (AMD EPYC, Intel Xeon).", "HSE06 levels in VASP, 4 runs (98 to 104 atoms): 183 to 256 s each on 16 vCPUs (AMD EPYC).", "r²SCAN optical spectrum in VASP, 4 runs (98 to 104 atoms): 478 to 781 s each on 16 vCPUs (AMD EPYC, Intel Xeon)."]}